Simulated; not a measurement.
{"formula": "Ac3NpO7", "space_group": "Cmcm", "property": "relaxed structure and formation energy", "method": {"name": "r²SCAN", "program": "dft", "known_error": "On compounds of Pa to Cm in our tests, with or without rVV10, it missed over 50 measured formation enthalpies by 0.07 to 0.08 eV per atom and 147 volumes by 2.2% on average."}, "notes": ["A learned potential took the relaxation's first steps, and DFT finished it. No distortion of lower symmetry was looked for, except any that an order of spins or orbitals brings, so the crystal may be unstable against one.", "The values with spin–orbit coupling rest on a further run, with no atom moved and the spins started along c. All the others leave it out. With Pa to Cm we haven't tested the coupling's effect on the formation energy against measurement, and it can differ much between functionals and between programs.", "The hull is built from a list of measured and predicted phases of these elements, in the same method. Most of those were relaxed by a learned potential and then loosely by DFT, which in a few left the potential's cell as it was.", "In our tests the cohesive energies of Th to Cm missed by up to 1 eV per atom.", "A label such as Ac1 counts that element's sites, in the structure's order.", "The formation energy is relative to fcc Ac, α-Np and O₂ molecules.", "Our list of phases has no other structure of this formula, so none was compared.", "A partly filled 5f shell has several states in r²SCAN, and a calculation can end in one that is up to 0.1 eV per atom above the lowest, with another gap and another ranking of the magnetic orders.", "The moments on neptunium are the spins alone, without the orbital moment, which opposes the spin and is usually as large or larger. The real moments on neptunium, and their order, may be quite different, or they may vanish.", "Actinium and neptunium have no stable isotopes, so this crystal is radioactive.", "r²SCAN can choose the wrong magnetic order, or give one to a crystal that really has none."], "caution": "Some of these results are doubtful; see the notes after them.", "structure": {"cell": {"a": 8.074, "b": 11.535, "c": 8.284}, "sites": [["Ac", "4a", 0, 0, 0], ["Ac", "8g", 0.2344, 0.2651, 0.25], ["Np", "4b", 0, 0.5, 0], ["O", "4c", 0, 0.1325, 0.25], ["O", "4c", 0, 0.4259, 0.25], ["O", "4c", 0, 0.8711, 0.25], ["O", "16h", 0.1964, 0.3797, 0.5266]], "relaxed_in": "r²SCAN", "before_relaxation": {"source": "a calculated one from the Alexandria database", "space_group": "Cmcm", "cell": {"a": 8.113, "b": 11.577, "c": 8.278}, "sites": [["Ac", "4a", 0, 0, 0], ["Ac", "8g", 0.2348, 0.2649, 0.25], ["Np", "4b", 0, 0.5, 0], ["O", "4c", 0, 0.1332, 0.25], ["O", "4c", 0, 0.4297, 0.25], ["O", "4c", 0, 0.871, 0.25], ["O", "16h", 0.1962, 0.3789, 0.5261]]}}, "values": {"formation_energy_eV_per_atom": -3.654, "energy_above_hull_meV_per_atom": 0, "cohesive_energy_eV_per_atom": 6.82, "band_gap_eV": 1.07, "gap_is_direct": true, "least_direct_gap_eV": 1.07, "density_g_per_cm3": 8.87, "volume_Å3_per_atom": 17.53, "magnetic_order": "ferromagnetic", "kind_of_order_is_decided_in_this_method": false, "net_moment_μB_per_formula_unit": 2.0, "formation_energy_with_spin_orbit_eV_per_atom": -3.665, "band_gap_with_spin_orbit_eV": 1.01, "dimensions_of_bonding": 3, "is_polar": false, "nearest_neighbours_Å": {"Np–O": 2.12, "Ac–O": 2.43}, "neighbours": {"Ac1": "8 O (2 at 2.55, 2 at 2.57 and 4 at 2.83 Å) [distorted AcO₈ cube]", "Ac2": "7 O at 2.43 to 2.66 Å", "Np": "6 O (4 at 2.12 and 2 at 2.24 Å) [NpO₆ octahedron, angles 81 to 99°]", "O1 and O3": "4 Ac at 2.43 to 2.57 Å", "O2": "2 Np at 2.24 Å (135° apart) and 2 Ac at 2.65 Å", "O4": "1 Np at 2.12 Å and 3 Ac (1 at 2.55, 1 at 2.66 and 1 at 2.83 Å)"}, "shortest_distances_of_other_pairs_Å": {"Ac–Ac": 3.78, "Ac–Np": 3.9}, "lowest_mixture_of_other_formulas": [{"formula": "Ac6NpO12", "space_group": "R-3", "share_of_atoms": 0.864, "formation_energy_eV_per_atom": -3.617, "structure_is_from": "Alexandria"}, {"formula": "NpO2", "space_group": "Fm-3m", "share_of_atoms": 0.136, "formation_energy_eV_per_atom": -3.689, "structure_is_from": "the Materials Project"}], "energy_above_that_mixture_meV_per_atom": -27}, "notes_on_the_results": {"notes": ["Another state ties with parallel spins, which are shown by convention.", "Through its 8 O, Ac1 shares edges with 10 Ac and 2 Np. Through its 7 O, Ac2 shares edges with 7 Ac and 2 Np, and corners with 1 Ac and 2 Np. Through its 6 O, Np shares edges with 6 Ac, and corners with 4 Ac and 2 Np (Np–O–Np 135°).", "The relaxed crystal is itself among the listed phases, one from Alexandria.", "The magnetic order is undecided, since the lowest states are too close to rank with confidence.", "The gap depends on the order: in r²SCAN and on the same k-points, another state, with opposed spins and no net moment, has a gap that is 0.11 eV wider.", "The band gap is direct, at the zone-boundary point k = (0, 1, 0). Both edges of the gap belong to the majority spin. r²SCAN puts the filled 5f levels of neptunium too high and the empty ones too low, so the real gap may be much wider than r²SCAN's, as it was by 1.5 to 2 eV in our tests of three dioxides. Here k is in the reciprocal axes of the conventional cell."]}, "run_times": {"relaxation_and_ground_state": ["The learned potential PET-OMat, first guess at the structure, which DFT may not use (22 atoms): 9 s on 4 vCPUs (AMD EPYC).", "r²SCAN single point, 4 runs (22 atoms): from 27 s (36 k-points, light settings) to 3.3 min (36 k-points, spin-polarised) on 4 vCPUs (Intel Xeon), summing to 6.2 min.", "r²SCAN single point, 19 runs (spin-polarised): from 25 s (44 atoms, 18 k-points, light settings) to 2.9 min (44 atoms, 16 k-points, light settings) on 16 vCPUs, summing to 25 min.", "r²SCAN relaxation (22 atoms, 36 k-points, spin-polarised, 7 steps): 2.7 min on 16 vCPUs (AMD EPYC).", "r²SCAN single point with band energies, 3 runs (22 atoms, spin-polarised): from 24 s (16 k-points, bands at 12 k-points) to 1.8 min (128 k-points, bands at 54 k-points) on 16 vCPUs (Intel Xeon), summing to 3.2 min.", "r²SCAN+SOC single point with band energies (22 atoms, 16 k-points, bands at 12 k-points): 3.7 min on 16 vCPUs (Intel Xeon).", "Together these used 9.6 vCPU-hours."]}}